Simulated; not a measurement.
{"step": "NH2* → NH* + H*", "face": "Mo(321)", "about": "Part of a network of reactions for the thermal atomic layer deposition of Mo on itself. The slab was cut from the crystal at rev-vdW-DF2's lattice (a = 3.149 Å), and is 8.2 Å thick, with its lowest 45% of atoms held. It has narrow (110) terraces, between close-packed steps. In rev-vdW-DF2's tests of this slab with Cl, CO and an adatom, a finer k-mesh than the energies' moved an energy of adsorption by up to 0.02 eV (0.9%), a wider cell (where the site was the same) by 0.010 eV (0.5%), and more held layers by 0.007 eV (0.4%), where the percentages are of those energies' mean size.", "method": "Plane-wave PAW DFT in our DFT code. rev-vdW-DF2 made the structures and vibrations, from starts that learned potentials proposed, and r²SCAN+rVV10, optB88-vdW and RPBE are single points on those structures. optB88-vdW is close kin to rev-vdW-DF2, so their agreement shows little, and RPBE has no dispersion, so it binds large fragments too weakly. A star marks what is adsorbed. Each fragment is alone in its cell on a clean face, where a film that grows is crowded and rough. Energies are electronic, with no zero-point energy unless they say so. The slab is Mo66, with its lowest 30 atoms held, in a cell of 1.11 nm² by 25 Å, with a dipole correction. Its k-mesh is 2×2 shifted for structures and 3×3 for energies, which are extrapolated from a Gaussian smearing of 0.2 eV. Each energy had a search for lower electronic states. rev-vdW-DF2's also tested for a magnet, and the other methods have spin only where it found one. Wavenumbers are with the slab held still, so by the reduced mass the stretch of a bond to one of its atoms is too low, by up to about half where that atom is much the lighter. Reactants and products are each at their lowest found, and apart, from runs that aren't among those timed here. Atoms count as bonded within 1.22 times the sum of their covalent radii plus 0.1 Å, and hollows of different stacking aren't told apart.", "search": "The learned potential PET-MAD began 18 scans and 40 guesses with the bonds half made, and refined the lowest, which it also tried at 24 other places. Another learned potential climbed from 32 copies of the lowest tops. DFT tried 2 of the lowest paths, and a lower one may exist. Moves between sites and conformers are taken to be faster than the step. One calculator jumped between all these structures, which is the likely cause of any warning on its trajectory's energy.", "known_errors": ["Against 15 barriers of small molecules on Ru, Rh, Ir and NiAl, derived from measurements (three are those of functionals that match molecular beams, one of them RPBE), the mean absolute error was 0.41 eV (46% of the mean size) in rev-vdW-DF2, 0.50 (55%) in r²SCAN+rVV10, 0.35 (39%) in optB88-vdW and 0.16 (18%) in RPBE. On average rev-vdW-DF2 put the 7 from the gas 0.56 eV (77%) too low, the 5 splittings on the surface 0.29 eV (31%) too low and the 3 recombinations 0.28 eV (22%) too high. In rev-vdW-DF2, 29 differences between them of over 0.2 eV (0.87 on average) were 58% off, and 86% had the right sign. So rev-vdW-DF2 missed our pass mark (0.2 eV and 25%, with differences under 50% off and 85% right in sign). RPBE met it. Trends between faces are barely tested. No measured case had a halogen, a precursor or a large ligand, or was on Mo or a silicide.", "A random 162 steps were searched again on PET-MAD alone, about three times as hard and from another seed. In rev-vdW-DF2 its top was over 0.1 eV lower (about 14% of a typical barrier) in 24, and that much higher in 11. Only 10 of the lower ones were converged saddles that lead to the products, and those were at most 0.5 eV lower.", "As a test of the program alone, VASP made r²SCAN+rVV10 single points on the same structures for 1099 steps of smaller fragments without spin. Its barriers differed from our DFT code's by a mean 0.004 eV (0.6% of their mean size), and by at most 0.03."], "outcome": "The top is a saddle that was converged on DFT's forces, with a negative curvature along its mode. DFT relaxations from its two sides gave the structures before and after it. Those could stop at 0.05 eV/Å, so either may be a shelf and no true minimum.", "top_above_the_reactants_eV": {"rev-vdW-DF2": 1.03, "r²SCAN+rVV10": 1.09, "optB88-vdW": 1.11, "RPBE": 1.25, "range": "0.22 eV, 20% of their mean size (0.08 eV without RPBE)"}, "reaction_energy_eV": {"rev-vdW-DF2": -0.4, "r²SCAN+rVV10": -0.48, "optB88-vdW": -0.38, "RPBE": -0.27, "range": "0.21 eV, 55% of their mean size (0.10 eV without RPBE)", "signs": "agree"}, "rates": {"about": "By transition-state theory, at kT/h over the highest in free energy of the top and the two sides, with no tunnelling, diffusion or count of equivalent paths. Where two fragments meet, a constant is per site, and is to be multiplied by both coverages. The adsorbate's atoms vibrate harmonically on a rigid slab, with imaginary modes and those under 50 cm⁻¹ raised to that, which understates the entropy of what is loosely bound.", "°C": [200, 300, 400], "forward": {"rev-vdW-DF2_zero_point_change_to_the_top_eV": -0.18, "rev-vdW-DF2_prefactor_over_the_top_at_300_°C_per_s": "5.3e+12", "log10_rate_constant_per_s": {"rev-vdW-DF2": [3.6, 5.3, 6.4], "r²SCAN+rVV10": [3.0, 4.7, 5.9], "optB88-vdW": [2.7, 4.5, 5.8], "RPBE": [1.3, 3.4, 4.8], "range": [2.3, 1.9, 1.6], "range_without_RPBE": [0.9, 0.8, 0.6]}}, "backward": {"rev-vdW-DF2_zero_point_change_to_the_top_eV": -0.03, "rev-vdW-DF2_prefactor_over_the_top_at_300_°C_per_s": "8.5e+12", "log10_rate_constant_per_s": {"rev-vdW-DF2": [-2.0, 0.6, 2.5], "r²SCAN+rVV10": [-3.5, -0.6, 1.4], "optB88-vdW": [-2.7, 0.1, 2.0], "RPBE": [-2.9, -0.1, 1.8], "range": [1.5, 1.2, 1.1], "range_without_RPBE": [1.5, 1.2, 1.1]}}}, "in_rev-vdW-DF2": {"apart": {"NH2*": "N to 2 Mo", "H*": "H to 2 Mo", "NH*": "N to 3 Mo"}, "along_the_path": {"before": {"eV_against_the_top_on_the_structures_mesh": -1.0, "parting_N1–H2_Å": 1.02, "bonded": "N to 2 Mo"}, "top": {"eV_against_the_top_on_the_structures_mesh": 0.0, "parting_N1–H2_Å": 1.34, "bonded": "N to 3 Mo; H to 1 Mo"}, "after": {"eV_against_the_top_on_the_structures_mesh": -1.07, "parting_N1–H2_Å": 2.38, "bonded": "N to 3 Mo; H to 3 Mo"}}, "at_the_top": {"bonds_to_the_slab_Å": {"N1–Mo(s)": [2.1, 2.12, 2.33], "H2–Mo(s)": [1.9]}, "own_bonds_Å": {"N1–H2": 1.34, "N1–H3": 1.03}, "bader_charge_e": -0.83, "bader_charges_e": {"N1": -1.23, "H2": 0.02, "H3": 0.38}, "work_function_eV": {"clean": 4.45, "with_it": 4.27}, "d_band_centre_of_the_bonded_atoms_when_clean_eV": -0.18, "largest_move_of_a_slab_atom_Å": 0.17, "wavenumbers_cm-1": "1171i 293 356 435 512 635 943 1578 3316", "structure_Å": "N1 0.00 0.00 0.82; H2 0.91 0.88 0.38; H3 0.16 0.31 1.79; Mo(s) 0.24 0.71 -1.39; Mo(s) -1.95 -0.06 0.05; Mo(s) 0.28 -1.94 0.01"}}, "run_times": ["a search for a fragment's poses with the learned potential PET-MAD (69 atoms): 84 s on 16 vCPUs (AMD EPYC).", "a search for a step's saddles with the learned potential PET-MAD (69 atoms): 687 s on 16 vCPUs (AMD EPYC).", "rev-vdW-DF2 search for a saddle and its ends in our DFT code, with the learned potential PET-MAD choosing the steps (69 atoms): 830 s on 16 vCPUs (AMD EPYC).", "rev-vdW-DF2 relaxation of a slab in our DFT code (66 atoms): 29 s on 16 vCPUs (AMD EPYC).", "rev-vdW-DF2 single point on a slab in our DFT code, with a search for lower electronic states, 3 runs (66 to 69 atoms): 16 to 367 s each on 16 vCPUs (AMD EPYC).", "r²SCAN+rVV10 single point on a slab in our DFT code, with a search for lower electronic states, 2 runs (66 to 69 atoms): 117 to 245 s each on 16 vCPUs (AMD EPYC).", "optB88-vdW single point on a slab in our DFT code, with a search for lower electronic states, 2 runs (66 to 69 atoms): 36 to 85 s each on 16 vCPUs (AMD EPYC).", "RPBE single point on a slab in our DFT code, with a search for lower electronic states, 2 runs (66 to 69 atoms): 34 to 79 s each on 16 vCPUs (AMD EPYC).", "searches for saddles and their ends with a learned potential, and not DFT (69 atoms): 18 s on one shared H100.", "rev-vdW-DF2 force constants of an adsorbate by finite differences in our DFT code (69 atoms): 259 s on 16 vCPUs (AMD EPYC)."]}